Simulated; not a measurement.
{"formula": "Ir7Sn4B3", "space_group": "P6_3/m", "property": "relaxed structure and formation energy", "method": {"name": "r²SCAN", "program": "our DFT code", "known_error": "On alloys and other crystals with few anions or none in our tests, it missed measured formation enthalpies by 0.05 eV per atom and volumes by 1.5% on average. Its competing phases and elements may have used one too. Put on one zero, their energies agreed within 0.13 meV per atom in nine of ten, but about one magnetic run in fifty ended in another state."}, "notes": ["A learned potential took the relaxation's first steps, and DFT finished it. No distortion of lower symmetry was looked for, except any that an order of spins or orbitals brings, so the crystal may be unstable against one.", "The values with spin–orbit coupling rest on a further run, with no atom moved. All the others leave it out. In our tests on six compounds, our DFT code and VASP differed by 0.01 eV per atom on average in the coupling's effect on the formation energy.", "The hull is built from a list of measured and predicted phases of these elements, in the same method. Most of those were relaxed by a learned potential and then loosely by DFT, which in a few left the potential's cell as it was.", "In our tests the cohesive energies of 22 transition metals missed by 0.4 eV per atom on average, and a compound carries its elements' errors in proportion.", "The states at the Fermi level are averaged over about 0.1 eV.", "A label such as Ir1 counts that element's sites, in the structure's order.", "Our list of phases has no other structure of this formula, so none was compared.", "r²SCAN puts grey tin, the reference for Sn, about 0.1 eV per atom too far below white tin, the metal (against the real difference in Mehl et al., arXiv:2010.07168). So a metal's formation energy can be about 0.1 eV too high for each Sn atom, as our fit to measured intermetallics also finds, with a wide scatter. That changes its energy above the hull only where elemental Sn is a competing phase."], "values": {"formation_energy_eV_per_atom": -0.304, "energy_above_hull_meV_per_atom": 0, "cohesive_energy_eV_per_atom": 6.12, "band_gap_eV": 0.0, "states_at_fermi_level_per_eV_per_atom": 0.39, "unenhanced_sommerfeld_coefficient_mJ_per_K2_per_mol_of_atoms": 0.92, "density_g_per_cm3": 14.53, "volume_Å3_per_atom": 15.13, "magnetic_order": "none", "formation_energy_with_spin_orbit_eV_per_atom": -0.278, "band_gap_with_spin_orbit_eV": 0.0, "states_at_fermi_level_with_spin_orbit_per_eV_per_atom": 0.41, "dimensions_of_bonding": 3, "is_polar": false, "nearest_neighbours_Å": {"Ir–B": 2.14, "Ir–Sn": 2.7}, "neighbours": {"Ir1": "6 B at 2.29 Å and 8 Ir (2 at 2.83 and 6 at 2.90 Å) [IrB₆ octahedron, angles 86 to 94°]", "Ir2": "2 B at 2.14 and 2.15 Å (103° apart), 4 Sn (2 at 2.70, 1 at 2.74 and 1 at 2.92 Å) and 5 Ir (1 at 2.82, 1 at 2.84 and 3 at 2.90 Å)", "Sn1": "6 Ir at 2.92 Å and 9 Sn (3 at 3.45 and 6 at 3.46 Å)", "Sn2": "6 Ir (4 at 2.70 and 2 at 2.74 Å), 7 Sn (2 at 3.29, 3 at 3.45 and 2 at 3.46 Å) and 1 B at 3.44 Å [4 more B at 3.73 to 3.77 Å]", "B": "6 Ir (2 at 2.14, 2 at 2.15 and 2 at 2.29 Å) [BIr₆ trigonal prism]"}, "lowest_mixture_of_other_formulas": [{"formula": "Ir6Sn5B2", "space_group": "P-62m", "share_of_atoms": 0.743, "formation_energy_eV_per_atom": -0.303, "structure_is_from": "the Materials Project"}, {"formula": "Ir4B3", "space_group": "Fmm2", "share_of_atoms": 0.15, "formation_energy_eV_per_atom": -0.26, "structure_is_from": "our own calculations"}, {"formula": "Ir2B", "space_group": "P2_1/m", "share_of_atoms": 0.107, "formation_energy_eV_per_atom": -0.202, "structure_is_from": "our own calculations"}], "energy_above_that_mixture_meV_per_atom": -18}, "measured": ["Measured at an unlisted temperature: a = 9.266 Å and c = 5.632 Å (Klünter and Jung, Zeitschrift für anorganische und allgemeine Chemie, 1996; COD 1510919). The relaxed volume is 1.1% larger. In the measured cell, the relaxed fractional coordinates put every atom within 0.09 Å of its measured place.", "Measured: volume 14.96 Å³/atom (diffraction)."], "structure": {"cell": {"a": 9.301, "c": 5.653}, "sites": [["Ir", "2b", 0, 0, 0], ["Ir", "12i", 0.1242, 0.3552, 0.0009], ["Sn", "2c", "1/3", "2/3", 0.25], ["Sn", "6h", 0.5017, 0.0916, 0.25], ["B", "6h", 0.0371, 0.8268, 0.25]], "relaxed_in": "r²SCAN", "before_relaxation": {"source": "a measured one from the Crystallography Open Database", "space_group": "P6_3/m", "cell": {"a": 9.266, "c": 5.632}, "sites": [["Ir", "2b", 0, 0, 0], ["Ir", "12i", 0.1253, 0.3566, 0.0013], ["Sn", "2c", "1/3", "2/3", 0.25], ["Sn", "6h", 0.5025, 0.0912, 0.25], ["B", "6h", 0.046, 0.827, 0.25]]}}, "notes_on_the_results": {"notes": ["The formation energy is relative to fcc Ir, grey Sn and α-rhombohedral B.", "The relaxed crystal is itself among the listed phases, one from the Materials Project, and the Materials Project or the COD lists a sample in its space group.", "No lower state came from starting with parallel spins."]}, "run_times": {"relaxation_and_ground_state": ["Our DFT code, r²SCAN single point (28 atoms, 36 k-points, spin-polarised): 33 s on 4 vCPUs (AMD EPYC).", "Our DFT code, r²SCAN single point, 4 runs (28 atoms): from 10 s (112 k-points, light settings) to 17 s (243 k-points) on 16 vCPUs (AMD EPYC), summing to 56 s.", "Our DFT code, r²SCAN relaxation (28 atoms, 112 k-points, 6 steps): 19 s on 16 vCPUs (AMD EPYC).", "Our DFT code, r²SCAN single point with band energies (28 atoms, 175 k-points, bands at 91 k-points): 29 s on 16 vCPUs (AMD EPYC).", "Our DFT code, r²SCAN single point with density of states (28 atoms, 80 k-points, 640-point k-mesh for the density of states): 22 s on 16 vCPUs (AMD EPYC).", "Our DFT code, r²SCAN+SOC single point with density of states (28 atoms, 80 k-points, 640-point k-mesh for the density of states): 2.1 min on 16 vCPUs (AMD EPYC).", "Together these used 69 vCPU-minutes."]}}